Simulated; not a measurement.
{"formula": "NH4SmHP3O10", "space_group": "P-1", "property": "effective masses", "method": {"name": "r²SCAN+rVV10 without spin–orbit coupling or phonons, as the bare bands' conductivity masses, averaged over each edge's carriers at 300 K", "program": "Our DFT code and BoltzTraP2 26.3.1"}, "notes": ["A carrier's mass is the harmonic mean over directions.", "The distance to the next band is the least at one k-point, among the states within 0.1 eV of the edge.", "A density-of-states mass gives the effective density of states at 300 K, and can lie under the conductivity mass where a band isn't parabolic.", "Real 4f levels, which are left out, can lie within the gap, and then take the place of a band edge.", "Coordinates of k are in the reciprocal axes of the conventional cell.", "The remaining notes are on the crystal's structure and ground state.", "Sm is calculated as trivalent, with its 4f electrons held in the core, so their moment and levels are left out. Its PAW file is pslibrary's, regenerated with an added f projector that was set by agreement with VASP.", "Sm's empty 4f level may really lie below the conduction band, and narrow the gap.", "The gap in r²SCAN+rVV10 is usually too narrow, unless a real 4f level lies inside it."], "caution": "Some of these results are doubtful; see the notes after them.", "structure": {"cell": {"a": 6.961, "b": 7.674, "c": 8.558, "alpha": 73.13, "beta": 73.71, "gamma": 82.53}, "sites": [["N", "2i", 0.1982, 0.2159, 0.0295], ["H", "2i", 0.106, 0.2478, 0.9499], ["H", "2i", 0.1486, 0.1047, 0.1274], ["H", "2i", 0.1955, 0.321, 0.0818], ["H", "2i", 0.3101, 0.6948, 0.0787], ["H", "2i", 0.3439, 0.194, 0.9609], ["Sm", "2i", 0.2283, 0.1308, 0.5072], ["P", "2i", 0.145, 0.5347, 0.6401], ["P", "2i", 0.3275, 0.806, 0.3416], ["P", "2i", 0.3278, 0.7266, 0.8139], ["O", "2i", 0.0436, 0.3486, 0.3358], ["O", "2i", 0.1331, 0.9265, 0.3698], ["O", "2i", 0.13, 0.3333, 0.6783], ["O", "2i", 0.1978, 0.8915, 0.7556], ["O", "2i", 0.2514, 0.6405, 0.0087], ["O", "2i", 0.2759, 0.5982, 0.4493], ["O", "2i", 0.2827, 0.5602, 0.7508], ["O", "2i", 0.4121, 0.7986, 0.1625], ["O", "2i", 0.4503, 0.2535, 0.2411], ["O", "2i", 0.4644, 0.8669, 0.4246]], "relaxed_in": "r²SCAN+rVV10", "starting_structure": "a measured one from the Crystallography Open Database"}, "values": {"electron_mass_mₑ": 0.54, "electron_masses_by_direction_mₑ": {"at 9° from the normal to the ab plane": 0.5, "at 9° from b": 0.53, "at 11° from a": 0.6}, "electron_mass_within_layers_mₑ": 0.56, "electron_density_of_states_mass_mₑ": 0.53, "effective_density_of_conduction_states_at_300_K_per_cm3": 9.8e+18, "conduction_bottom_at": "Γ", "distance_to_the_next_conduction_band_eV": 0.68, "hole_mass_mₑ": 6.3, "hole_masses_by_direction_mₑ": {"at 16° from [1−11]": 4.0, "at 11° from [10−1]": 5.9, "at 13° from b": 18}, "hole_mass_within_layers_mₑ": 6.8, "hole_density_of_states_mass_mₑ": 5.6, "effective_density_of_valence_states_at_300_K_per_cm3": 3.3e+20, "valence_top_at": "zone-boundary point k = (0, 0, 0.5)", "distance_to_the_next_valence_band_eV": 0.05}, "ground_state": {"method": "r²SCAN+rVV10", "program": "our DFT code", "energy_above_hull_meV_per_atom": 0, "magnetic_order_without_4f_moments": "none"}, "notes_on_the_results": {"on_the_method": {"known_error": "We have no test on bands as narrow as its holes', whose masses depend strongly on the functional, and whose real carriers often hop as small polarons."}}, "run_times": {"this_property": ["Our DFT code, r²SCAN+rVV10 single point with band energies, 5 runs (40 atoms, 24 k-points): from 19 s (bands at 74 k-points) to 44 s (bands at 320 k-points) on 16 vCPUs (AMD EPYC), summing to 2.8 min.", "BoltzTraP2, band interpolation and Boltzmann transport (40 atoms, 7 bands, 521 irreducible k-points): 10 s on 4 vCPUs (AMD EPYC).", "Together these used 45 vCPU-minutes."]}}